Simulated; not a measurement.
{"formula": "SrLaAlS4", "space_group": "P2_1/m", "property": "elastic stiffness", "method": {"name": "r²SCAN, from the stresses under strains of about 1% with the atoms relaxed, at 0 K", "program": "dft", "known_error": "In our tests of r²SCAN on semiconductors and insulators without moments, the bulk modulus was typically 6% from the measured one (167 crystals), and the shear modulus 4%, mostly too high (57)."}, "notes": ["The constants are the independent ones, in Voigt's notation, with x along a and y in the plane of a and b.", "The remaining notes are on the crystal's structure and ground state.", "The gap in r²SCAN is typically 20 to 30% too narrow, by our tests."], "values": {"bulk_modulus_GPa": null, "shear_modulus_GPa": null, "young_modulus_GPa": null, "poisson_ratio": null, "elastically_stable": false, "elastic_constants_GPa": {"C11": 92.3, "C12": 21.7, "C13": 32.7, "C22": 65.5, "C23": 18.9, "C33": 95.9, "C44": 16.1, "C55": 34.3, "C66": -6.5, "C15": -16.7, "C25": 0.4, "C35": -1.3, "C46": -5.9}, "density_g_per_cm3": 3.66}, "structure": {"cell": {"a": 6.668, "b": 6.667, "c": 8.18, "beta": 107.58}, "sites": [["Sr", "2e", 0.2366, 0.25, 0.434], ["La", "2e", 0.2776, 0.25, 0.9466], ["Al", "2e", 0.7327, 0.25, 0.8066], ["S", "2e", 0.9214, 0.25, 0.0832], ["S", "2e", 0.9314, 0.25, 0.6327], ["S", "4f", 0.4969, 0.0035, 0.246]], "relaxed_in": "r²SCAN", "starting_structure": "a calculated one from the Alexandria database"}, "ground_state": {"method": "r²SCAN", "program": "dft", "energy_above_hull_meV_per_atom": 28, "magnetic_order": "none"}, "notes_on_the_results": {"notes": ["The crystal is mechanically unstable, and has no moduli: a strain in the proportions ε₄ = 0.2, ε₆ = 1 lowers its energy."]}, "run_times": {"this_property": ["r²SCAN relaxation in a fixed cell for the elastic constants, 9 runs (14 atoms, 60 k-points): from 7 s (3 steps) to 23 s (7 steps) on 16 vCPUs (AMD EPYC), summing to 2.5 min."]}}